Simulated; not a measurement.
{"formula": "La2C3", "space_group": "I-43d", "property": "surface energy and work function", "of": {"face": "(1 1 0)", "terminations": ["2 C, with C at 0.31 Å beneath it as cut", "C, with La at 0.60 Å beneath it as cut"]}, "method": {"name": "r²SCAN on a slab", "program": "dft", "known_error": "In our r²SCAN tests, work functions were 0.2 eV too low on average and up to 0.7 (37 faces of 16 crystals), and five elements' mean surface energies within 21% of measurement; compounds' are untested."}, "notes": ["The surface stress is rough: in our test on one face of a metal, it went from 0.8 to 1.9 N/m with the mesh and the thickness.", "The cut breaks 29.0 La–C (2.71 to 3.01 Å) and 10.9 La–La (3.62 to 3.83 Å) bonds per nm², for the two new faces together.", "The slab's two sides differ, so its energy and stress are their means, and any pair of numbers is in the order of the terminations.", "The slab is bare and stoichiometric. A learned potential (PET-OMat) chose its cut and starting positions, from which r²SCAN relaxed it, with its middle held. A reconstruction may have been missed, and no other thickness was tried."], "caution": "Some of these results are doubtful; see the notes after them.", "structure": {"cell": {"a": 8.835}, "sites": [["La", "16c", 0.0521, 0.0521, 0.0521], ["C", "24d", 0.3004, 0, 0.25]], "relaxed_in": "r²SCAN", "starting_structure": "a measured one from the Crystallography Open Database", "slab": {"atoms": 40, "thickness_A": 12.5, "surface_cell": {"a": 7.65, "b": 7.65, "gamma": 109.5}}}, "values": {"mean_surface_energy_J_per_m2": 0.82, "work_function_eV": [3.19, 2.73], "mean_tensile_surface_stress_averaged_over_directions_N_per_m": -0.4, "outer_atoms_move_out_from_slab_middle_A": [{"C": -0.25}, {"C": -0.87}]}, "ground_state": {"method": "r²SCAN", "program": "dft", "energy_above_hull_meV_per_atom": 14, "magnetic_order": "none"}, "notes_on_the_results": {"notes": ["Relaxing moves C atoms by up to 1.0 Å, so the values are of a face that has rearranged, and may no longer end as it was cut.", "Another cut of this face gives 0.82 J/m², as the mean of its two sides."]}, "run_times": {"this_property": ["The learned potential PET-OMat, first guess at the structure, which DFT may not use (20 atoms): 8 s on 4 vCPUs (AMD EPYC).", "The learned potential PET-OMat, screening and relaxations of candidate slabs, 4 runs: from 2.9 min (at most 112 atoms, 1 face) to 8.1 min (at most 112 atoms, 7 faces) on 16 vCPUs (AMD EPYC), summing to 20 min.", "r²SCAN relaxation in a fixed cell, 6 runs (cell with vacuum): from 2.3 min (40 atoms, 25 k-points, 9 steps) to 6.3 min (60 atoms, 15 k-points, 15 steps) on 16 vCPUs (AMD EPYC), summing to 28 min.", "r²SCAN single point, 10 runs: from 70 s (20 atoms, 704 k-points) to 4.5 min (80 atoms, 32 k-points, cell with vacuum) on 16 vCPUs (AMD EPYC), summing to 26 min.", "Together these used 20 vCPU-hours.", "These runs were for 6 cuts of its faces together."]}}